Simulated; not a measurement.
{"formula": "Ni2Rh4IrPt2", "space_group": "C2/m", "property": "plasma frequency and Fermi velocity", "method": {"name": "r²SCAN", "program": "The DFT code and BoltzTraP2 26.3.1", "known_error": "In our tests on 28 metals, its plasma frequencies missed the measured ones by 13% in the median and were mostly too high, most of all in the magnets Fe and FeSn, at 1.7 and 2.6 times the measured."}, "notes": ["The sums over the Fermi surface are at 300 K, without spin–orbit coupling. The plasma frequency is Drude's, unscreened. All electrons are taken to have one mean free path λ, which isn't calculated. Correlations that make electrons heavier are left out.", "These are the figures of the magnetic order that is given, and can change much with that order.", "The remaining notes are on the crystal's structure and ground state.", "r²SCAN can give a metal moments that are too large, or that the real one lacks, and can choose the wrong order."], "caution": "Some of these results are doubtful; see the notes after them.", "values": {"plasma_frequency_eV": 4.81, "rms_fermi_velocity_1e5_m_per_s": 3.28, "resistivity_times_mean_free_path_1e-16_ohm_m2": 7.89, "lowest_plasma_frequency_eV": 4.41, "highest_plasma_frequency_eV": 5.11, "resistivity_times_mean_free_path_along_best_axis_1e-16_ohm_m2": 7.34, "resistivity_times_mean_free_path_along_worst_axis_1e-16_ohm_m2": 9.0, "spin_polarisation_of_current_percent": -21}, "structure": {"cell": {"a": 11.449, "b": 3.786, "c": 5.947, "beta": 108.21}, "sites": [["Ni", "4i", 0.1078, 0, 0.6628], ["Rh", "4i", 0.2217, 0, 0.3425], ["Rh", "4i", 0.4443, 0, 0.6596], ["Ir", "2a", 0, 0, 0], ["Pt", "4i", 0.3344, 0, 0.0037]], "relaxed_in": "r²SCAN", "starting_structure": "a calculated one from the Alexandria database"}, "ground_state": {"method": "r²SCAN", "program": "dft", "energy_above_hull_meV_per_atom": 69, "magnetic_order": "ferromagnetic", "kind_of_order_is_decided_in_this_method": false}, "notes_on_the_results": {"notes": ["The plasma frequency is 5.11 eV at 12° from a, 4.89 along b and 4.41 at 12° from the normal to the ab plane, with a root mean square of 4.81.", "The resistivity times λ is 7.34 × 10⁻¹⁶ Ω m² at 13° from a, 7.52 along b and 9.00 at 13° from the normal to the ab plane, with a harmonic mean of 7.89.", "The mean plasma frequency is 3.02 eV for the majority spin and 3.75 eV for the minority spin, which add in squares. In these sums the two spins have 0.52 and 0.60 states per eV and atom, with root-mean-square velocities of 3.01 and 3.50 × 10⁵ m/s. With one relaxation time, the current's spin polarisation is 21%, in favour of the minority spin.", "A check of the slopes at some points suggests that the interpolation makes the plasma frequency about 3% too low.", "The remaining notes are on the crystal's structure and ground state.", "The magnetic order is undecided, since the lowest states are too close to rank with confidence."]}, "run_times": {"this_property": ["r²SCAN single point with band energies, 40 runs (9 atoms, 864 k-points, spin-polarised): from 28 s (bands at 445 k-points) to 89 s (bands at 469 k-points) on 16 vCPUs, summing to 27 min.", "BoltzTraP2, band interpolation and Boltzmann transport, 3 runs (9 atoms): from 5 s (20 bands, 180 irreducible k-points) to 13 s (20 bands, 1,334 irreducible k-points) on 4 vCPUs (AMD EPYC), summing to 24 s.", "BoltzTraP2, band interpolation and Boltzmann transport, 2 runs (9 atoms): 42 s (21 bands, 3,630 irreducible k-points) and 6.0 min (20 bands, 10,784 irreducible k-points) on 32 vCPUs.", "Together these used 11 vCPU-hours."]}}